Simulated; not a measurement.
{"fragment": "CH3CH2CH2CH2", "formula": "C4H9", "face": "Ir(111)", "about": "Part of a network of reactions for the thermal atomic layer deposition of Ir on itself. The slab was cut from the crystal at rev-vdW-DF2's lattice (a = 3.859 Å), and is 11.1 Å thick, with its lowest 67% of atoms held. In rev-vdW-DF2's tests of this slab with Cl, CO and an adatom, a finer k-mesh than the energies' moved an energy of adsorption by up to 0.02 eV (1.0%), a wider cell (where the site was the same) by 0.05 eV (2.3%), and more held layers by 0.06 eV (2.9%), where the percentages are of those energies' mean size.", "method": "Plane-wave PAW DFT. rev-vdW-DF2 made the structures and vibrations, from starts that learned potentials proposed, and r²SCAN+rVV10, optB88-vdW and RPBE are single points on those structures. optB88-vdW is close kin to rev-vdW-DF2, so their agreement shows little, and RPBE has no dispersion, so it binds large fragments too weakly. A star marks what is adsorbed. Each fragment is alone in its cell on a clean face, where a film that grows is crowded and rough. Energies are electronic, with no zero-point energy unless they say so. The slab is Ir96, with its lowest 64 atoms held, in a cell of 1.03 nm² by 30 Å, with a dipole correction. Its k-mesh is 2×2 shifted for structures and 3×3 shifted for energies, which are extrapolated from a Gaussian smearing of 0.2 eV. Each energy had a search for lower electronic states. rev-vdW-DF2's also tested for a magnet, and the other methods have spin only where it found one. Free molecules and solids were relaxed in rev-vdW-DF2 too, in cells and meshes of their own, and each method has one cutoff for them and the slab. Atoms count as bonded within 1.22 times the sum of their covalent radii plus 0.1 Å, and hollows of different stacking aren't told apart. Wavenumbers are with the slab held still, so by the reduced mass the stretch of a bond to one of its atoms is too low, by up to about half where that atom is much the lighter.", "search": "The learned potential PET-MAD relaxed 56 starts, which were made by docking it at random sites. It then tried 32 changes to the lowest. Another learned potential relaxed 96 more starts. DFT relaxed 3 of the proposed structures.", "known_errors": ["Against 9 binding energies of H, O and small molecules on Ru, Rh and Ir, derived from measurements, the mean absolute error was 0.33 eV (29% of the mean size) in rev-vdW-DF2, 0.49 (43%) in r²SCAN+rVV10, 0.33 (29%) in optB88-vdW and 0.29 (25%) in RPBE. In rev-vdW-DF2, all of them were too strong. RPBE's error is mostly that of NH₃ and two alkanes, which it binds too weakly or not at all. In rev-vdW-DF2, 7 differences between them of over 0.2 eV (0.61 on average) were 25% off, and 100% had the right sign. So rev-vdW-DF2 missed our pass mark (0.2 eV and 25%, with differences under 50% off and 85% right in sign). Trends between faces are barely tested. No measured case had a halogen, a precursor or a large ligand, or was on Mo or a compound.", "A random 75 early fragments were searched again, about three times as hard and from another seed. In rev-vdW-DF2 that found a state over 0.1 eV lower (3% of a mean formation energy) in 6 of them, by at most 0.8 eV. The larger ones among them had had about 50 to 65 starts on PET-MAD, where later ones have 112."], "formation_energy_eV": {"reaction": "4 CH4(g) → CH3CH2CH2CH2* + 3.5 H2(g)", "rev-vdW-DF2": 1.8, "r²SCAN+rVV10": 1.9, "optB88-vdW": 1.76, "RPBE": 3.31, "range": "1.55 eV, 71% of their mean size (0.14 eV without RPBE)", "signs": "agree"}, "in_rev-vdW-DF2": {"bonded": "C to 1 Ir", "bonds_to_the_slab_Å": {"C1–Ir(s)": [2.14]}, "own_bonds_Å": {"C1–C4": 1.52, "C4–C7": 1.52, "C7–H9": 1.14, "C7–C10": 1.52}, "bader_charge_e": -0.02, "bader_charges_e": {"C1": -0.12, "C4": 0.04, "C7": 0.04, "C10": 0.03}, "work_function_eV": {"clean": 5.75, "with_it": 5.01}, "d_band_centre_of_the_bonded_atoms_when_clean_eV": -2.13, "largest_move_of_a_slab_atom_Å": 0.14, "wavenumbers_cm-1": "50 71 93 117 180 222 246 272 439 458 651 682 810 858 979 986 1012 1047 1117 1147 1164 1206 1264 1314 1332 1358 1386 1392 1433 1434 2434 2781 2883 2917 2930 2943 2978 2982 3009", "poses_and_their_eV_above_it_on_the_structures_mesh": [["C to 1 Ir", 0.0], ["C to 1 Ir", 0.02], ["C to 1 Ir; H to 1 Ir", 0.11]], "structure_Å": "C1 0.00 0.00 2.28; H2 -1.01 0.37 2.52; H3 0.06 -1.05 2.62; C4 1.06 0.85 2.98; H5 0.71 1.06 4.01; H6 1.13 1.85 2.49; C7 2.44 0.23 3.07; H8 2.39 -0.74 3.60; H9 2.77 -0.09 2.02; C10 3.51 1.14 3.63; H11 4.49 0.64 3.65; H12 3.26 1.44 4.66; H13 3.60 2.05 3.02; Ir(s) 0.05 -0.06 0.14"}, "run_times": ["a search for a fragment's poses with the learned potential PET-MAD (109 atoms): 296 s on 16 vCPUs (AMD EPYC).", "relaxations with a learned potential, and not DFT (109 atoms): 15 s on one shared H100.", "rev-vdW-DF2 relaxation of a slab, 4 runs (96 to 109 atoms): 58 to 345 s each on 16 vCPUs (AMD EPYC).", "rev-vdW-DF2 single point on a slab, with a search for lower electronic states, 3 runs (96 to 109 atoms): 37 to 456 s each on 16 vCPUs (AMD EPYC).", "r²SCAN+rVV10 single point on a slab, with a search for lower electronic states, 2 runs (96 to 109 atoms): 249 to 276 s each on 16 vCPUs (AMD EPYC).", "optB88-vdW single point on a slab, with a search for lower electronic states, 2 runs (96 to 109 atoms): 70 to 100 s each on 16 vCPUs (AMD EPYC).", "RPBE single point on a slab, with a search for lower electronic states, 2 runs (96 to 109 atoms): 52 to 67 s each on 16 vCPUs (AMD EPYC).", "rev-vdW-DF2 force constants of an adsorbate by finite differences in the DFT code, 3 runs (109 atoms): 557 to 896 s each on 16 vCPUs (AMD EPYC)."]}